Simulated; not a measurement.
{"material": "amorphous Sr₀.₉Hf₀.₁O₁.₁ on Ge", "family": "amorphous insulators on silicon, germanium and other cubic channels", "design": {"channel": "Ge", "host": "Sr", "guest": "Hf", "share": 0.1, "nitrogen": 0}, "what": "one cell of amorphous Sr₀.₉Hf₀.₁O₁.₁", "formula": "Hf5Sr43O53", "method": "Quenched from the melt with the learned potential PET-MAD, which also gave the vibrations, and relaxed with its cell in r²SCAN (our DFT code). The gap with vibrations is from one snapshot, so its difference from the gap at rest is noisy. A gap is at Γ. It passes over one filled level for every 20 anions, and up to as many empty ones that are spread over fewer than ten atoms. Our DFT code is version 0.2.0, and VASP is version 6.6.1, in our patched build r10. PET-MAD gives forces in two ways, as the gradient of its energy and by a quicker direct prediction, which needn't agree with it. This cell was quenched with the gradient, and the glasses in the method's own check against measurements with the direct forces. The optical permittivity is from r²SCAN in VASP.", "check_against_measurements": {"summary": "This method failed its check, against internal photoemission from one group on 12 channels and photoemission from seven groups on silicon. Between channels, a change in the insulator's conduction edge over the channel's valence edge was 0.68 eV off (root mean square), where 0.5 was allowed and predicting no change gives 0.70. A change of insulator was 0.69 eV off for electrons, against 0.64, and 0.87 for holes, against 0.92. Without silica, both were about twice as far off as predicting no change. Against internal photoemission, the conduction edges of insulators other than silica lay 0.5 eV too low on silicon, on average, and 0.5 eV too high on germanium. Barriers for holes were 0.7 eV too high on average, and Al₂O₃'s and HfO₂'s on silicon 0.9 to 2.3 eV too high. Nine of the alloy channels weren't compared, SiGe among them. The channel's gap, which the barrier for electrons subtracts, is unchecked, as are the density, the permittivity and the bonds.", "properties": {}}, "caveats": ["By our own rule, a cell is partly crystallised if its cations' strongest Bragg peak is over half a perfect crystal's. Glassy ones have 0.15 to 0.4 of it, and some lie between.", "The hybrid's gaps of these glasses can miss those of real films by about 2 eV either way. Silica's is 9.9 eV against a measured 8.9 (Afanas'ev and Stesmans, 2000)."], "quench_ps": 14.1, "partly_crystallised": false, "density_g_cm3": 4.766, "optical_permittivity_zz": 3.324, "gap_ev": {"r2scan": 2.841, "hse06": 3.756, "dielectric_dependent_pbe0": 4.901, "dielectric_dependent_pbe0_with_vibrations": 4.674}, "cations": {"Hf": {"anions_around": 5.2, "median_bond_angstrom": 2.083}, "Sr": {"anions_around": 5.209, "median_bond_angstrom": 2.507}}, "largest_force_left_ev_angstrom": 0.033, "structure_from_learned_potential": {"lattice_angstrom": [[12.422, 0.0, 0.0], [0.0, 12.422, 0.0], [0.0, 0.0, 12.422]], "sites_fractional": [["O", 0.1675, 0.1125, 0.1316], ["Sr", 0.3057, 0.5447, 0.2993], ["Sr", 0.9607, 0.7677, 0.9651], ["Sr", 0.0553, 0.5234, 0.1531], ["Sr", 0.2034, 0.9136, 0.4084], ["O", 0.0555, 0.0103, 0.5533], ["O", 0.1353, 0.5368, 0.596], ["Sr", 0.3129, 0.4697, 0.0204], ["O", 0.5852, 0.8418, 0.6553], ["Sr", 0.7712, 0.54, 0.0565], ["Sr", 0.5328, 0.3662, 0.2942], ["O", 0.2025, 0.3507, 0.904], ["O", 0.4795, 0.3209, 0.8846], ["O", 0.3146, 0.9443, 0.2462], ["Sr", 0.0649, 0.4867, 0.8816], ["Sr", 0.2466, 0.7432, 0.9492], ["O", 0.637, 0.1563, 0.9842], ["O", 0.0283, 0.9532, 0.3348], ["Sr", 0.4729, 0.9195, 0.7847], ["O", 0.6076, 0.8729, 0.9151], ["O", 0.8949, 0.8989, 0.8345], ["Sr", 0.8995, 0.0201, 0.6825], ["O", 0.9538, 0.4031, 0.0218], ["Sr", 0.0266, 0.7869, 0.2129], ["O", 0.1325, 0.8745, 0.0589], ["O", 0.9036, 0.4972, 0.4473], ["Sr", 0.4892, 0.8949, 0.3258], ["O", 0.8387, 0.0066, 0.4897], ["O", 0.9028, 0.2228, 0.6191], ["O", 0.6543, 0.2845, 0.4278], ["Sr", 0.9681, 0.0552, 0.1735], ["Sr", 0.7598, 0.8165, 0.2106], ["Sr", 0.5153, 0.0363, 0.0661], ["O", 0.4759, 0.2068, 0.1886], ["Sr", 0.9642, 0.1452, 0.4326], ["O", 0.11, 0.7356, 0.809], ["O", 0.3415, 0.7887, 0.6938], ["Sr", 0.2695, 0.6163, 0.7246], ["O", 0.2125, 0.3874, 0.1737], ["Sr", 0.5093, 0.4953, 0.7988], ["Sr", 0.8151, 0.2659, 0.0685], ["O", 0.6769, 0.6067, 0.8897], ["O", 0.1616, 0.591, 0.0105], ["O", 0.3915, 0.6124, 0.9029], ["Sr", 0.482, 0.7008, 0.5717], ["Hf", 0.6152, 0.2202, 0.8264], ["O", 0.8887, 0.9082, 0.0861], ["Sr", 0.2928, 0.2422, 0.2664], ["Sr", 0.5482, 0.7057, 0.991], ["Sr", 0.4462, 0.1249, 0.5728], ["O", 0.3415, 0.9752, 0.9858], ["Sr", 0.7187, 0.1849, 0.5788], ["Sr", 0.177, 0.8798, 0.6779], ["O", 0.5645, 0.0357, 0.4485], ["Sr", 0.5595, 0.3246, 0.0547], ["O", 0.7466, 0.127, 0.7759], ["O", 0.4297, 0.6931, 0.36], ["Sr", 0.7691, 0.6405, 0.4736], ["Sr", 0.7946, 0.3812, 0.3348], ["O", 0.8994, 0.768, 0.3673], ["O", 0.7028, 0.3888, 0.1659], ["O", 0.1421, 0.6463, 0.2786], ["O", 0.6447, 0.6747, 0.1529], ["Sr", 0.0475, 0.0021, 0.9148], ["Sr", 0.2718, 0.3914, 0.5574], ["O", 0.8573, 0.8014, 0.5922], ["O", 0.9482, 0.1466, 0.9774], ["Hf", 0.5618, 0.6323, 0.2849], ["O", 0.499, 0.1165, 0.7634], ["Sr", 0.3244, 0.2113, 0.8369], ["Hf", 0.1716, 0.1277, 0.6054], ["Sr", 0.9932, 0.3927, 0.5811], ["Hf", 0.2439, 0.9769, 0.1098], ["Sr", 0.6825, 0.8972, 0.5071], ["Sr", 0.761, 0.9942, 0.9457], ["O", 0.3704, 0.3721, 0.3963], ["O", 0.0831, 0.7932, 0.5245], ["O", 0.2806, 0.025, 0.5454], ["Sr", 0.5643, 0.4337, 0.5401], ["Sr", 0.0533, 0.6213, 0.4353], ["O", 0.6202, 0.9587, 0.203], ["O", 0.4651, 0.5272, 0.1911], ["Sr", 0.8897, 0.2586, 0.8187], ["O", 0.6402, 0.7593, 0.3713], ["O", 0.6535, 0.5898, 0.6304], ["O", 0.6256, 0.3205, 0.6897], ["O", 0.725, 0.3367, 0.8966], ["Hf", 0.9503, 0.8786, 0.4713], ["Sr", 0.7153, 0.7644, 0.7631], ["O", 0.4081, 0.5179, 0.6342], ["O", 0.8607, 0.193, 0.2622], ["O", 0.1221, 0.2446, 0.5043], ["Sr", 0.1015, 0.275, 0.0453], ["O", 0.9335, 0.4895, 0.7417], ["O", 0.295, 0.225, 0.6514], ["Sr", 0.9916, 0.6715, 0.675], ["Sr", 0.6575, 0.1241, 0.301], ["Sr", 0.7488, 0.4769, 0.76], ["O", 0.1336, 0.0748, 0.7574], ["O", 0.6339, 0.5237, 0.375], ["O", 0.9128, 0.6574, 0.1132]]}, "structure_after_r2scan": {"lattice_angstrom": [[12.433, 0.093, -0.251], [0.093, 12.219, -0.544], [-0.251, -0.544, 12.662]], "sites_fractional": [["O", 0.182, 0.1148, 0.12], ["Sr", 0.3018, 0.5345, 0.2961], ["Sr", 0.9503, 0.7381, 0.9661], ["Sr", 0.0423, 0.5186, 0.1431], ["Sr", 0.2199, 0.8862, 0.4015], ["O", 0.0319, 0.0331, 0.5739], ["O", 0.1248, 0.5504, 0.618], ["Sr", 0.2986, 0.4756, 0.0154], ["O", 0.6084, 0.8261, 0.6485], ["Sr", 0.7557, 0.5247, 0.0402], ["Sr", 0.5327, 0.3451, 0.3017], ["O", 0.1961, 0.3514, 0.9014], ["O", 0.4786, 0.3188, 0.8885], ["O", 0.314, 0.9573, 0.2636], ["Sr", 0.0506, 0.4797, 0.8644], ["Sr", 0.2416, 0.7458, 0.9639], ["O", 0.6447, 0.1523, 0.9776], ["O", 0.0395, 0.9566, 0.341], ["Sr", 0.4952, 0.9126, 0.7718], ["O", 0.6201, 0.865, 0.9094], ["O", 0.9053, 0.8795, 0.8284], ["Sr", 0.8806, 0.9977, 0.6907], ["O", 0.9498, 0.3859, 0.9997], ["Sr", 0.0215, 0.7827, 0.2128], ["O", 0.1297, 0.8797, 0.0783], ["O", 0.9061, 0.5032, 0.4437], ["Sr", 0.4958, 0.8953, 0.3143], ["O", 0.8329, 0.0218, 0.4676], ["O", 0.8767, 0.3204, 0.6814], ["O", 0.673, 0.2807, 0.4275], ["Sr", 0.9821, 0.0424, 0.1564], ["Sr", 0.7583, 0.7975, 0.2066], ["Sr", 0.5267, 0.0367, 0.064], ["O", 0.4611, 0.2067, 0.1668], ["Sr", 0.9772, 0.1393, 0.4142], ["O", 0.1435, 0.7945, 0.8115], ["O", 0.3632, 0.7923, 0.6643], ["Sr", 0.2805, 0.6363, 0.7217], ["O", 0.204, 0.3918, 0.1619], ["Sr", 0.5032, 0.4828, 0.8001], ["Sr", 0.8072, 0.2501, 0.0733], ["O", 0.6492, 0.5951, 0.8865], ["O", 0.1275, 0.6005, 0.0004], ["O", 0.3762, 0.6117, 0.9021], ["Sr", 0.4921, 0.6926, 0.5565], ["Hf", 0.6109, 0.2172, 0.8286], ["O", 0.88, 0.8927, 0.091], ["Sr", 0.2913, 0.2417, 0.2468], ["Sr", 0.5371, 0.7186, 0.9874], ["Sr", 0.4453, 0.1272, 0.5776], ["O", 0.358, 0.9228, 0.0169], ["Sr", 0.7373, 0.2074, 0.5903], ["Sr", 0.2048, 0.8955, 0.6678], ["O", 0.5633, 0.0328, 0.4513], ["Sr", 0.5458, 0.3366, 0.0621], ["O", 0.7432, 0.123, 0.7642], ["O", 0.4249, 0.6938, 0.3443], ["Sr", 0.7677, 0.6427, 0.4746], ["Sr", 0.7946, 0.3817, 0.3308], ["O", 0.9051, 0.7694, 0.3647], ["O", 0.705, 0.3866, 0.164], ["O", 0.1379, 0.6451, 0.2845], ["O", 0.6244, 0.662, 0.1468], ["Sr", 0.0702, 0.9757, 0.8991], ["Sr", 0.2703, 0.3949, 0.5547], ["O", 0.8668, 0.8247, 0.5821], ["O", 0.9492, 0.1182, 0.98], ["Hf", 0.5554, 0.6202, 0.2776], ["O", 0.4918, 0.1087, 0.7652], ["Sr", 0.3219, 0.2123, 0.8306], ["Hf", 0.1653, 0.1367, 0.6124], ["Sr", 0.9915, 0.4104, 0.5794], ["Hf", 0.254, 0.9722, 0.1229], ["Sr", 0.6855, 0.8983, 0.5086], ["Sr", 0.7744, 0.9807, 0.9491], ["O", 0.3662, 0.3685, 0.3934], ["O", 0.0905, 0.8101, 0.5219], ["O", 0.2657, 0.0297, 0.5408], ["Sr", 0.5685, 0.4298, 0.5418], ["Sr", 0.0512, 0.6295, 0.4409], ["O", 0.6253, 0.9562, 0.2014], ["O", 0.4603, 0.4988, 0.1913], ["Sr", 0.8843, 0.248, 0.847], ["O", 0.64, 0.7537, 0.3666], ["O", 0.6726, 0.5763, 0.6261], ["O", 0.6029, 0.3089, 0.6899], ["O", 0.7181, 0.3396, 0.8992], ["Hf", 0.9564, 0.8915, 0.4671], ["Sr", 0.719, 0.7343, 0.7713], ["O", 0.4113, 0.5221, 0.6283], ["O", 0.8711, 0.1887, 0.2547], ["O", 0.1035, 0.2544, 0.5212], ["Sr", 0.1034, 0.2647, 0.0281], ["O", 0.905, 0.606, 0.8066], ["O", 0.2931, 0.238, 0.6501], ["Sr", 0.9943, 0.724, 0.6988], ["Sr", 0.6986, 0.0976, 0.3276], ["Sr", 0.7605, 0.4708, 0.7609], ["O", 0.1615, 0.0853, 0.7638], ["O", 0.6245, 0.5198, 0.3769], ["O", 0.895, 0.6484, 0.1162]]}, "run_times": ["r²SCAN and HSE06 on the channel's crystal in our DFT code (8 atoms): 44 s on 16 vCPUs (Intel Xeon).", "melt and quench of the insulator on the channel with PET-MAD, 10 runs (228 atoms): 1,097 to 1,557 s each on 16 vCPUs (AMD EPYC).", "r²SCAN relaxation of the stack in our DFT code, 10 runs (228 atoms): 439 to 788 s each on 16 vCPUs (AMD EPYC, Intel Xeon).", "melt, quench and vibrations of the glass with PET-MAD, on its energy's gradient, 6 runs (101 atoms): 2,494 to 2,676 s each on 4 vCPUs (AMD EPYC).", "r²SCAN relaxation of the glass in our DFT code, 6 runs (101 atoms): 129 to 634 s each on 16 vCPUs (AMD EPYC, Intel Xeon).", "levels of the glass in our DFT code, once with HSE06 and twice with dielectric-dependent PBE0, 6 runs (101 atoms): 382 to 730 s each on 16 vCPUs (AMD EPYC, Intel Xeon)."]}